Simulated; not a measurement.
{"formula": "Zn2In2S5", "space_group": "R3m", "property": "the gap and the moments in a hybrid functional", "method": {"name": "a hybrid functional, starting from the crystal as relaxed in r²SCAN+rVV10", "program": "dft", "settings": {"hybrid": "r2SCANh"}, "run_in": "r²SCANh", "as_run": ["The DFT code calculated the crystal as relaxed in r²SCAN+rVV10, with no atom moved, in r²SCANh, which has 10% exact exchange at every range, with the rest of exchange and correlation from r²SCAN."], "in_general": "Bands and any moments are made self-consistent in the hybrid from the ground state's magnetic order, with atoms held and without spin–orbit coupling. The less a crystal screens, the more exact exchange it needs. In our tests against 125 nonmagnetic solids' measured gaps, HSE06 was mostly nearer where PBE0 gave under 5 eV, which averaged 0.5 too wide. PBE0 was nearer above. Beyond 6.5 eV both fell short. The DFT code gives the levels and the moments, and our own scripts find the band edges among them."}, "notes": ["The DFT code calculated the crystal as relaxed in r²SCAN+rVV10, with no atom moved, in r²SCANh, which has 10% exact exchange at every range, with the rest of exchange and correlation from r²SCAN."], "values": {"band_gap_by_r²SCANh_in_eV": 0.88}, "structure": {"cell": {"a": 3.864, "c": 45.492}, "sites": [["Zn", "3a", 0, 0, 0], ["Zn", "3a", 0, 0, 0.1691], ["In", "3a", 0, 0, 0.407], ["In", "3a", 0, 0, 0.585], ["S", "3a", 0, 0, 0.0961], ["S", "3a", 0, 0, 0.2233], ["S", "3a", 0, 0, 0.3522], ["S", "3a", 0, 0, 0.4886], ["S", "3a", 0, 0, 0.951]], "relaxed_in": "r²SCAN+rVV10", "starting_structure": "a calculated one from the Materials Project"}, "notes_on_the_results": {"notes": ["Band gap (r²SCANh): 0.88 eV, direct, at Γ. The valence bands are as high at the zone-boundary point k = (0, 0, 1.5), to within 0.01 eV. r²SCAN+rVV10's own gap is 0.37 eV, and direct. Here k is in the reciprocal axes of the conventional cell."]}, "run_times": {"this_calculation": ["r²SCANh single point (9 atoms, 100 k-points): 17 s on 16 vCPUs (AMD EPYC).", "r²SCANh single point with band energies (9 atoms, 100 k-points, bands at 1 k-point): 31 s on 16 vCPUs (Intel Xeon).", "Together these used 13 vCPU-minutes."]}}